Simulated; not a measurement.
{"formula": "La2IrCu3", "space_group": "Fmmm", "property": "Bader charges", "method": {"name": "r²SCAN, with Bader's analysis of the density", "program": "our DFT code", "known_error": "In our tests on over 100 crystals, our DFT code's and VASP's mean charges of an element differed by 0.01 e in the median, and by about 0.3 e at most, in perchlorates, where our DFT code's match a calculation with all the electrons."}, "notes": ["Sites are numbered by element in the order of the structure's list, and are given only where an element's atoms differ by 0.05 e or more.", "A Bader charge is not an oxidation state: in a salt it's usually smaller, and in an alloy it also counts how the atoms share the space.", "Our own script averages the atoms' charges, and gives any maximum of the density on a bond between two like atoms of a non-metal or metalloid to those atoms.", "Electrons between the atoms, as in an electride, count as an atom's unless the density has a maximum there.", "The values leave out spin–orbit coupling."], "values": {"mean_charges_e": {"La": 1.5, "Ir": -1.49, "Cu": -0.51}, "charges_of_unlike_sites_e": {"La1": 1.54, "La2": 1.47, "Cu1": -0.47, "Cu2": -0.52}, "mean_basin_volumes_Å3": {"La": 21.8, "Ir": 27.0, "Cu": 18.2}}, "structure": {"cell": {"a": 7.894, "b": 8.721, "c": 14.535}, "sites": [["La", "8f", 0.25, 0.25, 0.25], ["La", "8g", 0.2401, 0, 0], ["Ir", "8i", 0, 0, 0.159], ["Cu", "8i", 0, 0, 0.3339], ["Cu", "16m", 0, 0.2411, 0.4171]], "relaxed_in": "r²SCAN", "starting_structure": "a calculated one from the Alexandria database"}, "ground_state": {"method": "r²SCAN", "program": "our DFT code", "energy_above_hull_meV_per_atom": 35, "magnetic_order": "none"}, "run_times": {"this_property": ["Our DFT code, r²SCAN single point with Bader charges (12 atoms, 400 k-points): 23 s on 16 vCPUs (AMD EPYC)."]}}